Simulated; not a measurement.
{"fragment": "N2", "formula": "N2", "covered_by": "Si*, 24 in the cell, or 15.6 a nm²", "face": "NbSi₂(10-12)", "about": "Part of a network of reactions for the thermal atomic layer deposition of NbSi2 on itself. The slab was cut from the crystal at rev-vdW-DF2's lattice (a = 4.810, c = 6.607 Å), and is 7.6 Å thick, with its lowest 52% of atoms held and Si outermost. In rev-vdW-DF2 it had the lowest surface energy, by only 1 to 3%, of 24 endings of 6 low-index faces that aren't polar, each in its smallest cell, at chemical potentials midway between those of the film's equilibria with its two neighbouring solids. In rev-vdW-DF2's tests of this slab with Cl, CO and an adatom, a finer k-mesh than the energies' moved an energy of adsorption by up to 0.006 eV (0.5%), a wider cell (where the site was the same) by 0.01 eV (1.0%), and more held layers by 0.03 eV (2.5%), where the percentages are of those energies' mean size.", "method": "Plane-wave PAW DFT in our DFT code. rev-vdW-DF2 made the structures and vibrations, from starts that learned potentials proposed, and r²SCAN+rVV10, optB88-vdW and RPBE are single points on those structures. optB88-vdW is close kin to rev-vdW-DF2, so their agreement shows little. RPBE has no dispersion, so it binds large fragments too weakly, to the slab and to each other. A star marks what is adsorbed. Energies are electronic, with no zero-point energy unless they say so. PET-MAD ran with D3 dispersion. The slab is Nb27Si60, with its lowest 45 atoms held, in a cell of 1.53 nm² by 25 Å, with a dipole correction. Its k-mesh is 2×2 shifted for structures and 3×3 shifted for energies, which are extrapolated from a Gaussian smearing of 0.2 eV. Each energy had a search for lower electronic states. rev-vdW-DF2's also tested for a magnet, and the other methods have spin only where it found one. In a bond or a structure the slab's atoms are marked (s) and the layer's (l), and z is from the slab's highest atom under the layer alone. Atoms count as bonded within 1.22 times the sum of their covalent radii plus 0.1 Å, and hollows of different stacking aren't told apart. Wavenumbers are with the slab held still, so by the reduced mass the stretch of a bond to one of its atoms is too low, by up to about half where that atom is much the lighter. The layer is held still too, so the stretch of a heavy atom's bond to one of its light atoms can be several times too low. The layer serves as the surface. Its atoms stay near their places in the lowest arrangement found in which all touch the slab, and none of the slab's moves by over about 1.8 Å. Each energy is taken against that layer alone. Whatever the equation names is added to the whole layer. Whether such a layer would form, or last at a process's temperature, isn't tested here.", "the_layer_alone_in_rev-vdW-DF2": {"copies_by_their_bonds": {"Si to 1 Nb and 1 Si": 9, "Si to 1 Si": 5, "Si to 1 Nb and 3 Si": 3, "Si to 2 Nb and 1 Si": 2, "Si to 2 Nb and 2 Si": 2, "Si to 2 Nb and 4 Si": 1, "Si to 1 Nb and 2 Si": 1, "Si to 2 Si": 1}, "contacts_of_bonding_length_between_copies": {"Si–Si": 39}, "it_rebuilds_the_face": "It moves atoms of the slab by up to about 0.9 Å."}, "known_errors": ["Against 9 binding energies of H, O and small molecules on Ru, Rh and Ir, derived from measurements, the mean absolute error was 0.33 eV (29% of the mean size) in rev-vdW-DF2, 0.49 (43%) in r²SCAN+rVV10, 0.33 (29%) in optB88-vdW and 0.29 (25%) in RPBE. In rev-vdW-DF2, all of them were too strong. RPBE's error is mostly that of NH₃ and two alkanes, which it binds too weakly or not at all. In rev-vdW-DF2, 7 differences between them of over 0.2 eV (0.61 on average) were 25% off, and 100% had the right sign. So rev-vdW-DF2 missed our pass mark (0.2 eV and 25%, with differences under 50% off and 85% right in sign). Trends between faces are barely tested. No measured case had a halogen, a precursor or a large ligand, or was on Mo or a compound.", "That check is of clean faces. Among spectators only two values were checked, water's binding among O on Ru and CO's barrier to burning among O on Rh (with 0.44 of a layer, against the measured 0.5), and the mean absolute error was 0.18 eV (20% of the mean size) in rev-vdW-DF2, 0.33 (37%) in r²SCAN+rVV10, 0.18 (21%) in optB88-vdW and 0.27 (30%) in RPBE. These are too few for a pass.", "A lower arrangement may exist. A fragment that is no step's reactant has seldom had such a start.", "Of 161 random states and tops on covered faces, a search twice as long from another seed found one lower by over 0.1 eV for 29 (18%), by 1.12 eV at most, and only a higher one for 25. It found one for 1 of the 2 that had none.", "In 14 random cases with no spin in the narrower cells, VASP's r²SCAN+rVV10 gave the saddles' heights over their two ends within 0.008 eV of this program's on average (1.0% of their mean size), and 0.04 eV at worst."], "search": "The learned potential PET-MAD relaxed 40 starts, and then 16 changes to the lowest. Another learned potential relaxed the lowest again, with more starts. DFT relaxed 5 of the proposed structures.", "reaction": "N2(g) → N2*", "its_energy_eV": {"covered": {"r²SCAN+rVV10": -0.71, "optB88-vdW": -1.03, "RPBE": -0.47, "signs": "agree"}, "clean": {"rev-vdW-DF2": -0.45, "r²SCAN+rVV10": -0.45, "optB88-vdW": -0.44, "RPBE": -0.04}}, "rise_from_the_clean_face_eV": {"r²SCAN+rVV10": -0.26, "optB88-vdW": -0.59, "RPBE": -0.42, "signs": "agree"}, "in_rev-vdW-DF2": {"bonded": "no bond to the slab", "bonded_on_the_clean_face": "N to 1 Nb", "bonds_to_the_slab_Å": "none, and the nearest contact is 3.62 Å", "own_bonds_Å": {"N1–N2": 1.1}, "bader_charge_e": -0.04, "bader_charges_e": {"N1": -0.03, "N2": -0.01}, "work_function_eV": {"the_layer_alone": 4.73, "with_it": 4.76}, "wavenumbers_cm-1": "27 37 43 47 78 2333", "structure_Å": "N1 0.00 0.00 4.30; N2 0.76 -0.69 4.70"}, "notes": ["N2* is bound differently on the clean face (N to 1 Nb), so the two faces' values are of unlike states."], "doubts": ["Some of these results are doubtful; see the notes after them."], "notes_on_the_results": {"doubts": ["N2* moves distant atoms of the slab or the layer by up to 1.28 Å, so its energy may include a change of the face itself.", "In rev-vdW-DF2 1 of 5 starts of N2* didn't stay as they were. The lowest of those moved an atom of the surface by 1.8 Å, 0.02 eV below the given state, which may be short-lived.", "The layer itself may not last. In rev-vdW-DF2 a structure of it in which a copy rose out of contact with the slab lay 0.68 eV lower, and was set aside."]}, "run_times": ["a search for a fragment's layers with the learned potential PET-MAD (120 atoms): 4,608 s on 16 vCPUs (AMD EPYC).", "anneals by molecular dynamics, and relaxations with a learned potential, and not DFT (111 atoms): 106 s on one shared H100.", "relaxations with a learned potential, and not DFT, 2 runs (111 to 113 atoms): 2 to 10 s each on one shared H100.", "rev-vdW-DF2 relaxation of a slab in our DFT code, 13 runs (111 to 113 atoms): 70 to 706 s each on 16 vCPUs (AMD EPYC, Intel Xeon).", "rev-vdW-DF2 single point on a slab in our DFT code, with a search for lower electronic states, 3 runs (111 to 113 atoms): 44 to 386 s each on 16 vCPUs (AMD EPYC, Intel Xeon).", "a search for a fragment's poses with the learned potential PET-MAD (113 atoms): 250 s on 16 vCPUs (Intel Xeon).", "r²SCAN+rVV10 single point on a slab in our DFT code, with a search for lower electronic states, 2 runs (111 to 113 atoms): 206 to 500 s each on 16 vCPUs (AMD EPYC, Intel Xeon).", "optB88-vdW single point on a slab in our DFT code, with a search for lower electronic states, 2 runs (111 to 113 atoms): 43 to 45 s each on 16 vCPUs (AMD EPYC).", "RPBE single point on a slab in our DFT code, with a search for lower electronic states, 2 runs (111 to 113 atoms): 38 to 155 s each on 16 vCPUs (AMD EPYC, Intel Xeon).", "rev-vdW-DF2 force constants of an adsorbate by finite differences in our DFT code (113 atoms): 382 s on 16 vCPUs (Intel Xeon)."]}